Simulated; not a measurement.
{"series": "Ions by the loss of Et from SiEtClₙ, in the gas", "what_changes": "the number of Cl ligands, n", "about": "These values are gathered from the members' own records, and the series may have further members that aren't given here. A pair of members is compared in the methods that have both. The methods disagree on it if two put it in opposite orders, each by more than any stated margin, and it's otherwise too close to tell if one is within that margin. Signs are counted likewise. A percentage is null where the mean size is within the margin. Agreement between methods doesn't show that they're right.", "quantities": [{"quantity": "the threshold at 0 K of dissociative attachment, with the electron on what is lost, in eV", "methods_and_checks": ["A threshold is the least energy that an electron has to bring for the parts at rest, with no barrier or resonance calculated, and a negative one means that the step gives out energy. Single points in PySCF, in a triple-zeta basis with diffuse functions (quadruple zeta for CCSD(T)), on ωB97X-D3(BJ) structures, with a shared spin–orbit shift and, unless the value is vertical, zero-point energy. A member may never have been made. Each ion has the lowest form that any start reached. Other isomers weren't searched for, and may lie lower. Thresholds of attachment aren't checked against measurements."], "members": [{"member": "e⁻ + SiEt → Si + C2H5⁻", "ωB97M-V": 3.08, "PBE0-D3(BJ)": 3.16, "r²SCAN-D4": 3.06, "B2GP-PLYP-D3(BJ)": 3.07, "CCSD(T)": 3.0}, {"member": "e⁻ + SiEtCl → SiCl + C2H5⁻", "ωB97M-V": 3.26, "PBE0-D3(BJ)": 3.23, "r²SCAN-D4": 3.12, "B2GP-PLYP-D3(BJ)": 3.22, "CCSD(T)": 3.18}, {"member": "e⁻ + SiEtCl2 → SiCl2 + C2H5⁻", "ωB97M-V": 2.0, "PBE0-D3(BJ)": 2.39, "r²SCAN-D4": 2.39, "B2GP-PLYP-D3(BJ)": 2.25, "CCSD(T)": 2.1}, {"member": "e⁻ + SiEtCl3 → SiCl3 + C2H5⁻", "ωB97M-V": 4.17, "PBE0-D3(BJ)": 4.08, "r²SCAN-D4": 3.94, "B2GP-PLYP-D3(BJ)": 4.14, "CCSD(T)": 4.13}], "agreement": {"margin": 0.05, "all methods": {"on_each_member's_sign": {"agree": 4, "disagree": 0}, "on_each_pair's_order": {"agree": 6, "disagree": 0}}, "PBE0-D3(BJ) against ωB97M-V": {"on_each_member's_sign": {"agree": 4, "disagree": 0}, "on_each_pair's_order": {"agree": 6, "disagree": 0}, "mean_difference": 0.0875, "mean_absolute_difference_as_percent_of_the_mean_size": 4.7, "mean_absolute_difference_in_changes_between_members_as_percent_of_their_mean_size": 23.2}, "r²SCAN-D4 against ωB97M-V": {"on_each_member's_sign": {"agree": 4, "disagree": 0}, "on_each_pair's_order": {"agree": 6, "disagree": 0}, "mean_difference": 0.0, "mean_absolute_difference_as_percent_of_the_mean_size": 6.2, "mean_absolute_difference_in_changes_between_members_as_percent_of_their_mean_size": 29.6}, "B2GP-PLYP-D3(BJ) against ωB97M-V": {"on_each_member's_sign": {"agree": 4, "disagree": 0}, "on_each_pair's_order": {"agree": 6, "disagree": 0}, "mean_difference": 0.0425, "mean_absolute_difference_as_percent_of_the_mean_size": 2.6, "mean_absolute_difference_in_changes_between_members_as_percent_of_their_mean_size": 13.3}, "CCSD(T) against ωB97M-V": {"on_each_member's_sign": {"agree": 4, "disagree": 0}, "on_each_pair's_order": {"agree": 6, "disagree": 0}, "mean_difference": -0.025, "mean_absolute_difference_as_percent_of_the_mean_size": 2.4, "mean_absolute_difference_in_changes_between_members_as_percent_of_their_mean_size": 8.7}}}, {"quantity": "the threshold at 0 K of dissociative ionisation, in eV", "methods_and_checks": ["A threshold is the least energy that an electron has to bring for the parts at rest, with no barrier or resonance calculated, and a negative one means that the step gives out energy. Single points in PySCF, in a triple-zeta basis with diffuse functions (quadruple zeta for CCSD(T)), on ωB97X-D3(BJ) structures, with a shared spin–orbit shift and, unless the value is vertical, zero-point energy. A member may never have been made. Each ion has the lowest form that any start reached. Other isomers weren't searched for, and may lie lower. The check that follows covers only the members that are marked as within it. On 16 measured thresholds of dissociative ionisation (of halomethanes, three hydrides and three carbonyls), ωB97M-V is off by a mean of 0.25 eV (2.1%), which passes the limit of 3% that was set beforehand, as do its trends."], "members": [{"member": "e⁻ + SiEt → Si⁺ + C2H5 + 2 e⁻", "ωB97M-V": 10.73, "PBE0-D3(BJ)": 10.96, "r²SCAN-D4": 10.91, "B2GP-PLYP-D3(BJ)": 10.73, "CCSD(T)": 10.89}, {"member": "e⁻ + SiEtCl → SiCl⁺ + C2H5 + 2 e⁻", "ωB97M-V": 10.13, "PBE0-D3(BJ)": 10.29, "r²SCAN-D4": 10.16, "B2GP-PLYP-D3(BJ)": 10.16, "CCSD(T)": 10.26}, {"member": "e⁻ + SiEtCl2 → SiCl2⁺ + C2H5 + 2 e⁻", "ωB97M-V": 11.38, "PBE0-D3(BJ)": 11.46, "r²SCAN-D4": 11.28, "B2GP-PLYP-D3(BJ)": 11.41, "CCSD(T)": 11.5}, {"member": "e⁻ + SiEtCl3 → SiCl3⁺ + C2H5 + 2 e⁻", "ωB97M-V": 11.68, "PBE0-D3(BJ)": 11.65, "r²SCAN-D4": 11.47, "B2GP-PLYP-D3(BJ)": 11.64, "CCSD(T)": 11.73}], "agreement": {"margin": 0.05, "all methods": {"on_each_member's_sign": {"agree": 4, "disagree": 0}, "on_each_pair's_order": {"agree": 6, "disagree": 0}}, "PBE0-D3(BJ) against ωB97M-V": {"on_each_member's_sign": {"agree": 4, "disagree": 0}, "on_each_pair's_order": {"agree": 6, "disagree": 0}, "mean_difference": 0.11, "mean_absolute_difference_as_percent_of_the_mean_size": 1.1, "mean_absolute_difference_in_changes_between_members_as_percent_of_their_mean_size": 16.2}, "r²SCAN-D4 against ωB97M-V": {"on_each_member's_sign": {"agree": 4, "disagree": 0}, "on_each_pair's_order": {"agree": 6, "disagree": 0}, "mean_difference": -0.025, "mean_absolute_difference_as_percent_of_the_mean_size": 1.2, "mean_absolute_difference_in_changes_between_members_as_percent_of_their_mean_size": 24.5}, "B2GP-PLYP-D3(BJ) against ωB97M-V": {"on_each_member's_sign": {"agree": 4, "disagree": 0}, "on_each_pair's_order": {"agree": 6, "disagree": 0}, "mean_difference": 0.005, "mean_absolute_difference_as_percent_of_the_mean_size": 0.2, "mean_absolute_difference_in_changes_between_members_as_percent_of_their_mean_size": 4.5}, "CCSD(T) against ωB97M-V": {"on_each_member's_sign": {"agree": 4, "disagree": 0}, "on_each_pair's_order": {"agree": 6, "disagree": 0}, "mean_difference": 0.115, "mean_absolute_difference_as_percent_of_the_mean_size": 1.0, "mean_absolute_difference_in_changes_between_members_as_percent_of_their_mean_size": 6.4}}}, {"quantity": "the threshold at 0 K of dissociative attachment, with the electron on what remains, in eV", "methods_and_checks": ["A threshold is the least energy that an electron has to bring for the parts at rest, with no barrier or resonance calculated, and a negative one means that the step gives out energy. Single points in PySCF, in a triple-zeta basis with diffuse functions (quadruple zeta for CCSD(T)), on ωB97X-D3(BJ) structures, with a shared spin–orbit shift and, unless the value is vertical, zero-point energy. A member may never have been made. Each ion has the lowest form that any start reached. Other isomers weren't searched for, and may lie lower. Thresholds of attachment aren't checked against measurements."], "members": [{"member": "e⁻ + SiEt → Si⁻ + C2H5", "ωB97M-V": 1.56, "PBE0-D3(BJ)": 1.32, "r²SCAN-D4": 1.09, "B2GP-PLYP-D3(BJ)": 1.48, "CCSD(T)": 1.37}, {"member": "e⁻ + SiEtCl → SiCl⁻ + C2H5", "ωB97M-V": 1.9, "PBE0-D3(BJ)": 1.54, "r²SCAN-D4": 1.32, "B2GP-PLYP-D3(BJ)": 1.72, "CCSD(T)": 1.73}, {"member": "e⁻ + SiEtCl2 → SiCl2⁻ + C2H5", "ωB97M-V": 0.68, "PBE0-D3(BJ)": 0.7, "r²SCAN-D4": 0.61, "B2GP-PLYP-D3(BJ)": 0.74, "CCSD(T)": 0.71}, {"member": "e⁻ + SiEtCl3 → SiCl3⁻ + C2H5", "ωB97M-V": 0.9, "PBE0-D3(BJ)": 0.9, "r²SCAN-D4": 0.81, "B2GP-PLYP-D3(BJ)": 0.96, "CCSD(T)": 0.99}], "agreement": {"margin": 0.05, "all methods": {"on_each_member's_sign": {"agree": 4, "disagree": 0}, "on_each_pair's_order": {"agree": 6, "disagree": 0}}, "PBE0-D3(BJ) against ωB97M-V": {"on_each_member's_sign": {"agree": 4, "disagree": 0}, "on_each_pair's_order": {"agree": 6, "disagree": 0}, "mean_difference": -0.145, "mean_absolute_difference_as_percent_of_the_mean_size": 12.3, "mean_absolute_difference_in_changes_between_members_as_percent_of_their_mean_size": 31.9}, "r²SCAN-D4 against ωB97M-V": {"on_each_member's_sign": {"agree": 4, "disagree": 0}, "on_each_pair's_order": {"agree": 6, "disagree": 0}, "mean_difference": -0.302, "mean_absolute_difference_as_percent_of_the_mean_size": 24.0, "mean_absolute_difference_in_changes_between_members_as_percent_of_their_mean_size": 44.2}, "B2GP-PLYP-D3(BJ) against ωB97M-V": {"on_each_member's_sign": {"agree": 4, "disagree": 0}, "on_each_pair's_order": {"agree": 6, "disagree": 0}, "mean_difference": -0.035, "mean_absolute_difference_as_percent_of_the_mean_size": 7.5, "mean_absolute_difference_in_changes_between_members_as_percent_of_their_mean_size": 19.9}, "CCSD(T) against ωB97M-V": {"on_each_member's_sign": {"agree": 4, "disagree": 0}, "on_each_pair's_order": {"agree": 6, "disagree": 0}, "mean_difference": -0.06, "mean_absolute_difference_as_percent_of_the_mean_size": 9.5, "mean_absolute_difference_in_changes_between_members_as_percent_of_their_mean_size": 24.1}}}]}